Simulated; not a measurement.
{"formula": "Ti3ZnC", "space_group": "Cmcm", "property": "relaxed structure and formation energy", "method": {"name": "r²SCAN", "program": "dft", "known_error": "On alloys and other crystals with few anions or none in our tests, it missed measured formation enthalpies by 0.05 eV per atom and volumes by 1.5% on average. Its competing phases and elements may have used any of our builds. Put on one zero, their energies agreed within 0.13 meV per atom in nine of ten, but about one magnetic run in fifty ended in another state."}, "notes": ["A learned potential took the relaxation's first steps, and DFT finished it. No distortion of lower symmetry was looked for, except any that an order of spins or orbitals brings, so the crystal may be unstable against one.", "The hull is built from a list of measured and predicted phases of these elements, in the same method. Most of those were relaxed by a learned potential and then loosely by DFT, which in a few left the potential's cell as it was.", "In our tests the cohesive energies of 22 transition metals missed by 0.4 eV per atom on average, and a compound carries its elements' errors in proportion.", "The states at the Fermi level are averaged over about 0.1 eV.", "A label such as Ti1 counts that element's sites, in the structure's order.", "The formation energy is relative to ω-Ti (lower in r²SCAN than its usual form), hcp Zn and graphite."], "caution": "Some of these results are doubtful; see the notes after them.", "structure": {"cell": {"a": 3.106, "b": 10.739, "c": 8.409}, "sites": [["Ti", "4c", 0, 0.0395, 0.25], ["Ti", "8f", 0, 0.3727, 0.042], ["Zn", "4c", 0, 0.7474, 0.25], ["C", "4a", 0, 0, 0]], "relaxed_in": "r²SCAN", "before_relaxation": {"source": "a guess, made by putting other elements into another crystal's structure, and relaxing or resizing it with learned potentials", "space_group": "Cmcm", "cell": {"a": 3.097, "b": 10.801, "c": 8.354}, "sites": [["Ti", "4c", 0, 0.0429, 0.25], ["Ti", "8f", 0, 0.3739, 0.0434], ["Zn", "4c", 0, 0.7469, 0.25], ["C", "4a", 0, 0, 0]]}}, "values": {"formation_energy_eV_per_atom": -0.571, "energy_above_hull_meV_per_atom": 0, "cohesive_energy_eV_per_atom": 5.2, "band_gap_eV": 0.0, "states_at_fermi_level_per_eV_per_atom": 0.59, "unenhanced_sommerfeld_coefficient_mJ_per_K2_per_mol_of_atoms": 1.38, "density_g_per_cm3": 5.23, "volume_Å3_per_atom": 14.02, "magnetic_order": "none", "dimensions_of_bonding": 3, "is_polar": false, "nearest_neighbours_Å": {"Ti–C": 2.1, "Ti–Zn": 2.7}, "neighbours": {"Ti1": "2 C at 2.14 Å (157° apart), 3 Zn (2 at 2.72 and 1 at 3.14 Å) and 10 Ti (4 at 2.95, 4 at 3.05 and 2 at 3.11 Å)", "Ti2": "2 C at 2.10 Å (95° apart), 3 Zn (2 at 2.70 and 1 at 2.77 Å) and 9 Ti at 2.82 to 3.14 Å", "Zn": "9 Ti (8 at 2.70 to 2.77 and 1 at 3.14 Å) and 2 Zn at 3.11 Å", "C": "6 Ti (4 at 2.10 and 2 at 2.14 Å) [CTi₆ octahedron, angles 85 to 95°]"}, "lowest_mixture_of_other_formulas": [{"formula": "Ti3C2", "space_group": "Fddd", "share_of_atoms": 0.5, "formation_energy_eV_per_atom": -0.903, "structure_is_from": "Alexandria"}, {"formula": "Ti2Zn", "space_group": "I4/mmm", "share_of_atoms": 0.3, "formation_energy_eV_per_atom": -0.18, "structure_is_from": "the Materials Project"}, {"formula": "TiZn", "space_group": "P4/mmm", "share_of_atoms": 0.2, "formation_energy_eV_per_atom": -0.263, "structure_is_by_analogy": true}], "energy_above_that_mixture_meV_per_atom": -13}, "notes_on_the_results": {"notes": ["Learned potentials relaxed some other structures of this formula and put them higher, and DFT didn't calculate them, so one may still be lower. The nearest is in space group Pm-3m, and is estimated to lie about 15 meV per atom higher.", "The relaxed crystal is itself among the listed phases, one built by analogy with a form of Ti₃NiC.", "No lower state came from starting with parallel or opposed spins."]}, "run_times": {"relaxation_and_ground_state": ["The learned potential PET-MAD, first guess at the structure, which DFT may not use (10 atoms): 9 s on 4 vCPUs (AMD EPYC).", "r²SCAN single point, 8 runs (10 atoms): from 12 s (288 k-points, light settings) to 41 s (288 k-points, spin-polarised, light settings) on 4 vCPUs (Intel Xeon), summing to 3.5 min.", "r²SCAN single point, 3 runs (spin-polarised, light settings): from 10 s (10 atoms, 288 k-points) to 36 s (20 atoms, 144 k-points) on 16 vCPUs (Intel Xeon), summing to 61 s.", "r²SCAN relaxation (10 atoms, 288 k-points, 5 steps): 8 s on 16 vCPUs (Intel Xeon).", "r²SCAN single point with band energies (10 atoms, 432 k-points, bands at 286 k-points): 8 s on 16 vCPUs (Intel Xeon).", "Together these used 35 vCPU-minutes."]}}